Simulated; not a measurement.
{"formula": "La12Co6Zn", "space_group": "Im-3", "property": "magnetic moments under pressure", "method": {"name": "r²SCAN, from cells of slightly less and more volume with the shape and atoms relaxed, at 0 K", "program": "dft", "known_error": "In our tests of r²SCAN on three strongly magnetic metals, the net moment's fall with pressure was within 12% of the measured one in two of them, but three times too small in YFe₂, and in 29 crystals whose d ln m/d ln V was 1 or more, another meta-GGA found no magnetic order in half, and typically differed by a factor of two in the rest."}, "notes": ["The remaining notes are on the crystal's structure and ground state.", "r²SCAN puts the magnetic metals Cr, Fe and Co too low in energy beside many of their compounds, so one that has been made can seem unstable, most of all where that element is among its competing phases.", "r²SCAN can give a metal moments that are too large, or that the real one lacks, and can choose the wrong order."], "caution": "Some of these results are doubtful; see the notes after them.", "values": {"log_moment_slope_with_log_volume": 2.9, "hydrostatic_bulk_modulus_GPa": 35.7}, "structure": {"cell": {"a": 10.138}, "sites": [["La", "24g", 0, 0.192, 0.3089], ["Co", "12e", 0.1119, 0, 0.5], ["Zn", "2a", 0, 0, 0]], "relaxed_in": "r²SCAN", "starting_structure": "a calculated one from the Alexandria database"}, "ground_state": {"method": "r²SCAN", "program": "dft", "energy_above_hull_meV_per_atom": 72, "magnetic_order": "ferrimagnetic"}, "notes_on_the_results": {"notes": ["With 2% less and more volume (steps of 0.02 in ln V), and the shape and atoms relaxed, in the same magnetic order, the pressure changes by +0.74 and −0.69 GPa, which is a bulk modulus of 35.7 GPa.", "The integral of the spin density's size, which is 0.48 μB per atom, changes by −5.81% when squeezed and by +5.78% when stretched, so d ln m/d ln V is 2.90. The net moment changes by −0.008 and 0.000 μB per formula unit.", "Its elastic constants didn't settle whether the structure is mechanically stable, and these results are for it with its symmetry kept.", "The remaining notes are on the crystal's structure and ground state.", "A non-collinear magnetic order, of which none was calculated, is likely to be lower."]}, "run_times": {"this_property": ["r²SCAN relaxation in a fixed cell, 6 runs (19 atoms, 6×6×6 k-mesh, spin-polarised): from 1.9 min (3 steps) to 4.1 min (4 steps) on 16 vCPUs (AMD EPYC), summing to 20 min."]}}